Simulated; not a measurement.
{"formula": "Rb2Mg(SO4)2·6H2O", "space_group": "P2_1/c", "property": "band gap", "method": {"name": "HSE06, without phonons or spin–orbit coupling, but for the values that name the coupling", "program": "dft"}, "notes": ["Coordinates of k are in the reciprocal axes of the conventional cell."], "values": {"band_gap_eV": 7.05, "gap_type": "direct", "valence_top_at": "Γ", "conduction_bottom_at": "Γ", "least_direct_gap_eV": 7.05, "band_gap_with_spin_orbit_eV": 7.05}, "structure": {"cell": {"a": 6.224, "b": 12.393, "c": 9.177, "beta": 105.71}, "sites": [["Rb", "4e", 0.343, 0.1514, 0.6292], ["Mg", "2a", 0, 0, 0], ["H", "4e", 0.013, 0.6869, 0.6485], ["H", "4e", 0.0754, 0.5976, 0.7728], ["H", "4e", 0.0871, 0.127, 0.2428], ["H", "4e", 0.3193, 0.0932, 0.2157], ["H", "4e", 0.3269, 0.6428, 0.5256], ["H", "4e", 0.3416, 0.5602, 0.401], ["S", "4e", 0.2726, 0.6383, 0.0973], ["O", "4e", 0.017, 0.1115, 0.8308], ["O", "4e", 0.0601, 0.6764, 0.1247], ["O", "4e", 0.1626, 0.1104, 0.1649], ["O", "4e", 0.2268, 0.5747, 0.9562], ["O", "4e", 0.2955, 0.5673, 0.4944], ["O", "4e", 0.3944, 0.5686, 0.2252], ["O", "4e", 0.4163, 0.7323, 0.0885]], "relaxed_in": "r²SCAN", "starting_structure": "a measured one from the Crystallography Open Database"}, "ground_state": {"method": "r²SCAN", "program": "dft", "energy_above_hull_meV_per_atom": 0, "band_gap_eV": 5.86, "magnetic_order": "none"}, "notes_on_the_results": {"notes": ["The valence bands are as high at the zone-boundary point k = (0.5, 0, −0.5), to within 0.01 eV.", "Spin–orbit coupling doesn't change the gap in r²SCAN on this structure, and so is taken not to change HSE06's."], "on_the_method": {"known_error": "In our tests on 19 crystals other than halides to which it gave over 6 eV, HSE06 missed the measured gap, mostly an edge of absorption, by 0.65 eV on average, and was usually too narrow."}}, "run_times": {"this_property": ["HSE06 single point with band energies (62 atoms, 12 k-points, bands at 6 k-points): 31 s on 32 vCPUs (AMD EPYC).", "r²SCAN+SOC single point with band energies (62 atoms, 12 k-points, with a search for the band edges over many further k-points): 30 s on 16 vCPUs (AMD EPYC).", "Together these used 25 vCPU-minutes.", "Of these, the runs added for a study of the band edges with spin–orbit coupling (methods run: r²SCAN+SOC) used 8.0 vCPU-minutes.", "A calculation may also rest on runs that weren't added for it."]}}